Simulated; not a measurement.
{"formula": "Na5TeO6", "space_group": "C2/m", "property": "magnetocrystalline anisotropy and orbital moments", "method": {"name": "r²SCAN with spin–orbit coupling, by second variation with a local stand-in for r²SCAN's exchange–correlation kernel in the spins' response", "program": "dft", "known_error": "On 20 ferromagnetic metals in our tests, given their measured structures and orders, it had the measured easy direction for 15 and the anisotropy constant within a factor of two for 10, but another order can reverse its sign."}, "notes": ["These values belong to the calculated collinear order, which may well not be the real one, and another order would have others.", "The finest k-mesh has 2,352 points, with 90 empty bands and a smearing of 0.1 eV.", "An element's sites are numbered as they come in the structure.", "The remaining notes are on the crystal's structure and ground state.", "Without a U, r²SCAN can turn an insulating oxide or halide with moments into a metal.", "r²SCAN can give a metal moments that are too large, or that the real one lacks, and can choose the wrong order."], "caution": "The crystal's structure or ground state is in some doubt; see the notes after the results.", "structure": {"cell": {"a": 5.742, "b": 9.836, "c": 5.643, "beta": 111.37}, "sites": [["Na", "2a", 0, 0, 0], ["Na", "4g", 0, 0.323, 0], ["Na", "4h", 0, 0.1687, 0.5], ["Te", "2d", 0, 0.5, 0.5], ["O", "4i", 0.2946, 0, 0.7063], ["O", "8j", 0.211, 0.3604, 0.7179]], "relaxed_in": "r²SCAN", "starting_structure": "a calculated one from the Alexandria database"}, "values": {"anisotropy_constant_MJ_per_m3": null}, "ground_state": {"method": "r²SCAN", "program": "dft", "energy_above_hull_meV_per_atom": 36, "magnetic_order": "ferromagnetic", "kind_of_order_is_decided_in_this_method": false}, "notes_on_the_results": {"notes": ["None of the figures below is given as a value, since it is an oxide or a halide that comes out as a metal, which is often false and then spoils the anisotropy.", "Spin–orbit coupling is added to the collinear state by second variation. In r²SCAN the spin moments within atomic spheres are O1 0.23, O2 0.12 μB. The net spin moment gives μ₀M = 0.08 T.", "The easiest direction comes out as [0.09 0 1]. Spins along b cost 0.0002 meV per magnetic atom more, and along [1 0 0.28], the hardest, 0.0060. The barrier between the first two is K = 0.0004 MJ/m³, to within about 0.0313 from the k-points and their smearing.", "Orbital moments within atomic spheres, in second variation, with the spins along [0.09 0 1] and then along b, and positive where parallel to the atom's spin: O1 0.005 and 0.001; O2 0.002 and 0.002 μB.", "The remaining notes are on the crystal's structure and ground state.", "The magnetic order is undecided, since the lowest states are too close to rank with confidence.", "The ground state's Fermi level lies about 0.2 eV below a gap of about 3.2 eV, with 1 hole between them for every 12 atoms."]}, "run_times": {"this_property": ["r²SCAN single point with force-theorem magnetic anisotropy, 2 runs (12 atoms, 294 k-points, spin-polarised): 67 s and 3.1 min (2,352-point k-mesh for the non-self-consistent bands) on 16 vCPUs (Intel Xeon).", "pymatgen, Ewald sums of magnetic dipoles: 1 s on 4 vCPUs (Intel Xeon).", "Together these used 68 vCPU-minutes."]}}